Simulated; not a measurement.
{"step": "Ru(C6H6)* + O* → Ru* + cyclo[CH(O)CHCHCHCHCH]*", "abbreviations": {"C6H6": "benzene, C6H6"}, "face": "Ru(10-15)", "about": "Part of a network of reactions for the thermal atomic layer deposition of Ru on itself. The slab was cut from the crystal at rev-vdW-DF2's lattice (a = 2.711, c = 4.276 Å), and is 7.2 Å thick, with its lowest 50% of atoms held. It has narrow (0001) terraces, between steps of both close-packed sorts. In rev-vdW-DF2's tests of this slab with Cl, CO and an adatom, a finer k-mesh than the energies' moved an energy of adsorption by up to 0.01 eV (0.6%), a wider cell (where the site was the same) by 0.01 eV (0.6%), and more held layers by 0.13 eV (7.0%), where the percentages are of those energies' mean size.", "method": "Plane-wave PAW DFT in our DFT code. rev-vdW-DF2 made the structures and vibrations, from starts that learned potentials proposed, and r²SCAN+rVV10, optB88-vdW and RPBE are single points on those structures. optB88-vdW is close kin to rev-vdW-DF2, so their agreement shows little, and RPBE has no dispersion, so it binds large fragments too weakly. A star marks what is adsorbed. Each fragment is alone in its cell on a clean face, where a film that grows is crowded and rough. Energies are electronic, with no zero-point energy unless they say so. The slab is Ru80, with its lowest 40 atoms held, in a cell of 1.35 nm² by 22.5 Å, with a dipole correction. Its k-mesh is 2×2 shifted for structures and 3×3 for energies, which are extrapolated from a Gaussian smearing of 0.2 eV. Each energy had a search for lower electronic states. rev-vdW-DF2's also tested for a magnet, and the other methods have spin only where it found one. Wavenumbers are with the slab held still, so by the reduced mass the stretch of a bond to one of its atoms is too low, by up to about half where that atom is much the lighter. Reactants and products are each at their lowest found, and apart, from runs that aren't among those timed here. Atoms count as bonded within 1.22 times the sum of their covalent radii plus 0.1 Å, and hollows of different stacking aren't told apart.", "search": "The learned potential PET-MAD began 32 scans, and refined the lowest, which it also tried at 24 other places. Another learned potential climbed from 32 copies of the lowest tops. DFT tried 2 of the lowest paths, and a lower one may exist. Moves between sites and conformers are taken to be faster than the step. One calculator jumped between all these structures, which is the likely cause of any warning on its trajectory's energy.", "known_errors": ["Against 15 barriers of small molecules on Ru, Rh, Ir and NiAl, derived from measurements (three are those of functionals that match molecular beams, one of them RPBE), the mean absolute error was 0.41 eV (46% of the mean size) in rev-vdW-DF2, 0.50 (55%) in r²SCAN+rVV10, 0.35 (39%) in optB88-vdW and 0.16 (18%) in RPBE. On average rev-vdW-DF2 put the 7 from the gas 0.56 eV (77%) too low, the 5 splittings on the surface 0.29 eV (31%) too low and the 3 recombinations 0.28 eV (22%) too high. In rev-vdW-DF2, 29 differences between them of over 0.2 eV (0.87 on average) were 58% off, and 86% had the right sign. So rev-vdW-DF2 missed our pass mark (0.2 eV and 25%, with differences under 50% off and 85% right in sign). RPBE met it. Trends between faces are barely tested. No measured case had a halogen, a precursor or a large ligand, or was on Mo or a silicide.", "In all 26 whole reactions that were checked against tabulated enthalpies (of metal halides, carbonyls and RuO₄), all four methods put the way from the gaseous precursor to the film too far uphill, by a mean 1.6 to 1.9 eV a molecule (47% to 57% of the mean size). Their spread doesn't show this error, and how it's shared among the steps is unknown.", "A random 162 steps were searched again on PET-MAD alone, about three times as hard and from another seed. In rev-vdW-DF2 its top was over 0.1 eV lower (about 14% of a typical barrier) in 24, and that much higher in 11. Only 10 of the lower ones were converged saddles that lead to the products, and those were at most 0.5 eV lower.", "As a test of the program alone, VASP made r²SCAN+rVV10 single points on the same structures for 1099 steps of smaller fragments without spin. Its barriers differed from our DFT code's by a mean 0.004 eV (0.6% of their mean size), and by at most 0.03."], "outcome": "The top is a saddle that was converged on DFT's forces, with a negative curvature along its mode. DFT relaxations from its two sides gave the structures before and after it. Those could stop at 0.05 eV/Å, so either may be a shelf and no true minimum. It's the highest point of a path of several stages, not all of which DFT followed.", "top_above_the_reactants_eV": {"rev-vdW-DF2": 2.28, "r²SCAN+rVV10": 2.41, "optB88-vdW": 2.32, "RPBE": 2.6, "range": "0.32 eV, 13% of their mean size (0.13 eV without RPBE)"}, "reaction_energy_eV": {"rev-vdW-DF2": 1.55, "r²SCAN+rVV10": 1.65, "optB88-vdW": 1.6, "RPBE": 1.78, "range": "0.23 eV, 14% of their mean size (0.10 eV without RPBE)", "signs": "agree"}, "rates": {"about": "By transition-state theory, at kT/h over the highest in free energy of the top and the two sides, with no tunnelling, diffusion or count of equivalent paths. Where two fragments meet, a constant is per site, and is to be multiplied by both coverages. The adsorbate's atoms vibrate harmonically on a rigid slab, with imaginary modes and those under 50 cm⁻¹ raised to that, which understates the entropy of what is loosely bound.", "°C": [200, 300, 400], "forward": {"rev-vdW-DF2_zero_point_change_to_the_top_eV": -0.04, "rev-vdW-DF2_prefactor_over_the_top_at_300_°C_per_s": "9.7e+11", "log10_rate_constant_per_s": {"rev-vdW-DF2": [-11.9, -7.7, -4.8], "r²SCAN+rVV10": [-13.3, -8.9, -5.8], "optB88-vdW": [-12.3, -8.1, -5.1], "RPBE": [-15.3, -10.5, -7.2], "range": [3.4, 2.8, 2.4], "range_without_RPBE": [1.4, 1.2, 1.0]}}, "backward": {"rev-vdW-DF2_zero_point_change_to_the_top_eV": -0.05, "rev-vdW-DF2_prefactor_over_the_top_at_300_°C_per_s": "5.9e+12", "log10_rate_constant_per_s": {"rev-vdW-DF2": [5.4, 6.8, 7.7], "r²SCAN+rVV10": [5.1, 6.5, 7.5], "optB88-vdW": [5.6, 6.9, 7.8], "RPBE": [4.6, 6.0, 7.1], "range": [1.0, 0.9, 0.7], "range_without_RPBE": [0.5, 0.4, 0.3]}}}, "in_rev-vdW-DF2": {"apart": {"Ru(C6H6)*": "Ru to 5 Ru; C to 1 Ru (×4)", "O*": "O to 2 Ru", "Ru*": "Ru to 5 Ru", "cyclo[CH(O)CHCHCHCHCH]*": "O to 1 Ru; C to 1 Ru (×5)"}, "along_the_path": {"before": {"eV_against_the_top_on_the_structures_mesh": -1.94, "parting_Ru1–C4_Å": 2.14, "forming_C12–O14_Å": 2.83, "bonded": "Ru to 5 Ru; C to 1 Ru (×4); O to 3 Ru"}, "top": {"eV_against_the_top_on_the_structures_mesh": 0.0, "parting_Ru1–C4_Å": 2.2, "forming_C12–O14_Å": 1.74, "bonded": "Ru to 5 Ru; C to 1 Ru (×5); O to 3 Ru"}, "after": {"eV_against_the_top_on_the_structures_mesh": -0.09, "parting_Ru1–C4_Å": 2.22, "forming_C12–O14_Å": 1.5, "bonded": "Ru to 5 Ru; C to 1 Ru (×5); O to 3 Ru"}}, "at_the_top": {"bonds_to_the_slab_Å": {"Ru1–Ru(s)": [2.48, 2.54, 2.57, 2.61, 2.63], "C2–Ru(s)": [2.2], "C6–Ru(s)": [2.23], "C8–Ru(s)": [2.3], "C10–Ru(s)": [2.29], "C12–Ru(s)": [2.51], "O14–Ru(s)": [2.02, 2.14, 2.15]}, "own_bonds_Å": {"Ru1–C4": 2.2, "C2–C4": 1.46, "C4–C6": 1.46, "C6–C8": 1.43, "C8–C10": 1.47, "C2–C12": 1.48, "C10–C12": 1.49, "C12–O14": 1.74}, "bader_charge_e": -0.96, "bader_charges_e": {"Ru1": 0.1, "C2": -0.13, "C4": -0.13, "C6": -0.11, "C8": -0.11, "C10": -0.13, "C12": 0.18, "O14": -0.87}, "work_function_eV": {"clean": 4.87, "with_it": 4.26}, "d_band_centre_of_the_bonded_atoms_when_clean_eV": -1.46, "largest_move_of_a_slab_atom_Å": 0.2, "wavenumbers_cm-1": "410i 76 138 149 156 181 197 277 330 339 357 417 437 499 513 541 613 736 771 803 807 855 876 898 918 973 1052 1085 1104 1127 1243 1279 1322 1346 1359 1399 2939 2962 2999 3034 3041 3064", "structure_Å": "Ru1 0.00 0.00 0.56; C2 2.10 -1.02 2.13; H3 1.68 -1.91 2.60; C4 1.34 0.22 2.29; H5 0.53 0.22 3.04; C6 2.08 1.46 2.10; H7 1.67 2.38 2.53; C8 3.43 1.44 1.67; H9 4.02 2.36 1.78; C10 4.21 0.20 1.47; H11 5.28 0.30 1.70; C12 3.58 -1.02 2.02; H13 4.15 -1.53 2.82; O14 3.73 -2.34 0.90; Ru(s) -0.21 1.35 -1.51; Ru(s) 0.09 -1.48 -1.50; Ru(s) -2.28 -0.30 -0.68; Ru(s) 1.99 1.58 -0.12; Ru(s) 2.18 -1.21 -0.06; Ru(s) 4.29 0.38 -0.81; Ru(s) 4.69 -2.28 -0.89; Ru(s) 2.65 -3.90 -0.12"}}, "run_times": ["a search for a fragment's poses with the learned potential PET-MAD (93 atoms): 263 s on 16 vCPUs (AMD EPYC).", "a search for a step's saddles with the learned potential PET-MAD (94 atoms): 2,686 s on 16 vCPUs (AMD EPYC).", "rev-vdW-DF2 search for a saddle and its ends in our DFT code, with the learned potential PET-MAD choosing the steps, 2 runs (94 atoms): 866 to 2,663 s each on 16 vCPUs (AMD EPYC, Intel Xeon).", "rev-vdW-DF2 relaxation of a slab in our DFT code (80 atoms): 45 s on 16 vCPUs (AMD EPYC).", "rev-vdW-DF2 single point on a slab in our DFT code, with a search for lower electronic states, 3 runs (80 to 94 atoms): 29 to 625 s each on 16 vCPUs (AMD EPYC, Intel Xeon).", "r²SCAN+rVV10 single point on a slab in our DFT code, with a search for lower electronic states, 2 runs (80 to 94 atoms): 156 to 276 s each on 16 vCPUs (AMD EPYC).", "optB88-vdW single point on a slab in our DFT code, with a search for lower electronic states, 2 runs (80 to 94 atoms): 54 to 59 s each on 16 vCPUs (AMD EPYC).", "RPBE single point on a slab in our DFT code, with a search for lower electronic states, 2 runs (80 to 94 atoms): 37 to 204 s each on 16 vCPUs (AMD EPYC, Intel Xeon).", "searches for saddles and their ends with a learned potential, and not DFT (94 atoms): 21 s on one shared H100.", "rev-vdW-DF2 force constants of an adsorbate by finite differences in our DFT code, 3 runs (94 atoms): 577 to 936 s each on 16 vCPUs (AMD EPYC)."]}